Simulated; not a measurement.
{"formula": "Nd2SiO5", "space_group": "P2_1/c", "property": "electronic permittivity and Born charges", "method": {"name": "HSE06 perturbation theory, with the ions held, on the structure from r²SCAN", "program": "our DFT code", "known_error": "In our tests of HSE06 on 19 crystals without moments, the electronic permittivity was typically 2% from the measured one, and at worst 35% too low, but no tested crystal had 4f in the core."}, "notes": ["The indices and the reflectance, at normal incidence, hold well below the gap and above the vibrations, and the polarisability is by Clausius and Mossotti's relation. A single permittivity is a mean over directions, and the single index and the reflectance follow from the mean electronic permittivity. The principal indices are listed lowest first, and the birefringence is their spread.", "Tensors have x along a and y in the plane of a and b, and a Born tensor is that of the atom at its site's listed position, with a row for each direction of the field. An element's sites are numbered in the structure's order.", "The structure's stability wasn't tested in HSE06.", "The remaining notes are on the crystal's structure and ground state.", "Nd is calculated as trivalent, with its 4f electrons held in the core, so their moment and levels are left out. Its PAW file is pslibrary's, regenerated with an added f projector that was set by agreement with VASP.", "The gap in r²SCAN is usually too narrow, but the 4f levels that are left out, above all Pr's and Tb's, can really lie inside a wide gap, and make the real one narrower still."], "caution": "The crystal's structure or ground state is in some doubt; see the notes after the results.", "values": {"electronic_permittivity": 3.43, "refractive_index": 1.85, "principal_refractive_indices": [1.834, 1.841, 1.884], "birefringence": 0.05, "reflectance_below_the_gap": 0.089, "electronic_polarisability_Å3_per_formula_unit": 11.8, "electronic_permittivity_tensor": [[3.39, 0, 0.07], [0, 3.39, 0], [0.07, 0, 3.52]], "born_charges_e": [{"site": "Nd1", "mean": 3.86, "tensor": [[3.44, 0, -0.01], [0.18, 3.95, 0.3], [-0.04, 0.35, 4.19]]}, {"site": "Nd2", "mean": 3.94, "tensor": [[4.1, -0.12, -0.06], [-0.08, 3.58, -0.02], [-0.04, -0.01, 4.14]]}, {"site": "Si", "mean": 3.16, "tensor": [[3.24, 0.22, 0.41], [0.04, 3.25, 0.12], [0.41, 0.13, 2.99]]}, {"site": "O1", "mean": -2.54, "tensor": [[-2.48, -0.31, -0.15], [-0.3, -2.48, 0], [-0.14, 0.01, -2.65]]}, {"site": "O2", "mean": -2.13, "tensor": [[-2.48, 0.37, -0.17], [0.43, -1.95, 0.09], [-0.15, 0.04, -1.97]]}, {"site": "O3", "mean": -2.13, "tensor": [[-2.06, -0.19, 0.14], [-0.22, -1.96, 0.4], [0.13, 0.44, -2.38]]}, {"site": "O4", "mean": -2.13, "tensor": [[-1.58, 0.21, -0.09], [0.13, -2.19, -0.25], [-0.12, -0.29, -2.63]]}, {"site": "O5", "mean": -2.02, "tensor": [[-2.17, 0.51, -0.08], [0.56, -2.2, -0.11], [-0.07, -0.13, -1.7]]}]}, "structure": {"cell": {"a": 9.267, "b": 7.298, "c": 6.899, "beta": 108.3}, "sites": [["Nd", "4e", 0.0218, 0.124, 0.2348], ["Nd", "4e", 0.39, 0.1522, 0.0923], ["Si", "4e", 0.2985, 0.5826, 0.0436], ["O", "4e", 0.1169, 0.1231, 0.9536], ["O", "4e", 0.1182, 0.6347, 0.9937], ["O", "4e", 0.2956, 0.0692, 0.3655], ["O", "4e", 0.3653, 0.0389, 0.7512], ["O", "4e", 0.4069, 0.7434, 0.5584]], "relaxed_in": "r²SCAN", "starting_structure": "a calculated one from the Materials Project"}, "ground_state": {"method": "r²SCAN", "program": "our DFT code", "energy_above_hull_meV_per_atom": 0, "magnetic_order_without_4f_moments": "none"}, "notes_on_the_results": {"notes": ["The remaining notes are on the crystal's structure and ground state.", "Learned potentials relaxed some other structures of this formula and put them higher, and DFT didn't calculate them, so one may still be lower."]}, "run_times": {"this_property": ["Our DFT code, HSE06 single point (32 atoms, 6 k-points): 58 s on 16 vCPUs (AMD EPYC).", "Our DFT code, HSE06 DFPT permittivity and Born charges with their ground state (32 atoms, 6 k-points): 5.5 min on 16 vCPUs (AMD EPYC).", "Together these used 1.7 vCPU-hours."]}}